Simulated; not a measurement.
{"formula": "La5NSe4", "space_group": "I4/mmm", "property": "orbital make-up of the electronic states", "method": {"name": "r²SCAN+rVV10, with Löwdin's projections of the states", "program": "our DFT code", "known_error": "In our tests on 61 crystals, our DFT code and VASP agreed within 0.05 eV on a centre and 1 point on a share nine times in ten, but another choice of orbitals often changes a share by 10 to 60% of itself, and typically moves a centre by 0.1 eV, or by 0.3 for an early metal's d and 0.7 for a metal's p."}, "notes": ["Our DFT code projects the states on free atoms' orbitals, made orthogonal by Löwdin's method, and our own script averages over energy, so counts and shares are approximate.", "A shell's centre is the mean energy of the middle 80% of its filled states, over all its element's atoms, and its marks are the means around their 10% and 90% points. Its count includes its share of the bonds, so a formally empty shell has one too.", "What a shell has below the lowest energy that is counted, as in the 2s bands of N, O and F, is left out, so its count can be short.", "Energies are from the Fermi level, and states are counted down to −12 eV. A shell may have gaps between its marks, so its centre is a mean and needn't be a level. Weight in a distant band can pull a mark far out, and the centre too.", "Densities of states are of both spins, and are converged to about 5%, except beside narrow peaks and in dips. Those at the Fermi level are averaged over about 0.1 eV, so beside a steep edge they take in its tail.", "The rest of the states lies in shells that aren't named, such as most elements' outer s, or in no orbital, as between the atoms. Most metals' empty p shells aren't projected on, so their neighbours' counts and shares take in part of that weight.", "The d shell of La is wide enough to take in part of the neighbours' states, so its weight in the filled states and at the Fermi level can be too high.", "The f shell of La is empty in the free atom, so its count is mixed in from other states, and its weight in the filled states and at the Fermi level depends much on the projection.", "These states are calculated without spin–orbit coupling, which would split Se 4p."], "values": {"filled_shells": {"La 5d": {"electrons_per_atom": 1.8, "centre_eV": -2.82, "lower_mark_eV": -5.0, "upper_mark_eV": -0.3}, "La 4f": {"electrons_per_atom": 0.2, "centre_eV": -2.46, "lower_mark_eV": -4.5, "upper_mark_eV": -0.2}, "N 2p": {"electrons_per_atom": 4.0, "centre_eV": -2.7, "lower_mark_eV": -3.4, "upper_mark_eV": -2.4}, "Se 4p": {"electrons_per_atom": 4.4, "centre_eV": -4.26, "lower_mark_eV": -5.2, "upper_mark_eV": -3.5}}, "states_at_the_fermi_level_per_eV_per_atom": 0.46, "mean_states_per_eV_per_atom_in_ranges_from_the_fermi_level": {"−1.5 to 0 eV": 0.27, "−0.3 to 0 eV": 0.46, "0 to 0.3 eV": 0.49, "0 to 1.5 eV": 0.79}, "shares_at_the_fermi_level_percent": {"La 5d": 75, "La 4f": 14, "Se 4p": 6, "N 2p": 1, "the rest": 4}, "states_at_the_fermi_level_per_eV_per_atom_of_its_element": {"La 5d": 0.69, "La 4f": 0.13, "N 2p": 0.052, "Se 4p": 0.065}}, "structure": {"cell": {"a": 4.22, "c": 29.685}, "sites": [["La", "2a", 0, 0, 0], ["La", "4e", 0, 0, 0.202], ["La", "4e", 0, 0, 0.418], ["N", "2b", 0, 0, 0.5], ["Se", "4e", 0, 0, 0.0996], ["Se", "4e", 0, 0, 0.306]], "relaxed_in": "r²SCAN+rVV10", "starting_structure": "a calculated one from the Alexandria database"}, "ground_state": {"method": "r²SCAN+rVV10", "program": "our DFT code", "energy_above_hull_meV_per_atom": 83, "magnetic_order": "none"}, "notes_on_the_results": {"notes": ["Within 1.5 eV of the Fermi level the density of states, per eV and atom and averaged over about 0.1 eV, is highest (2.02) at the upper end of that range. Within 1.5 eV of the Fermi level it is lowest (0.024) at the lower end of that range."]}, "run_times": {"this_property": ["Our DFT code, r²SCAN+rVV10 single point with density of states (10 atoms, 9×9×9 k-mesh, 16×16×16 k-mesh for the density of states): 46 s on 16 vCPUs (AMD EPYC)."]}}